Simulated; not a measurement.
{"formula": "WIrB4", "space_group": "P-6m2", "property": "Mössbauer parameters", "of": {"nucleus": "193Ir"}, "method": {"name": "r²SCAN", "program": "dft", "known_error": "These runs use's own PAW data, which differ from the ground state's."}, "notes": ["Spin–orbit coupling is left out, which can move the gradients at and beside W and Ir. In our tests it moved some heavy elements' by next to nothing, and Bi's in Bi₂Se₃ by over half."], "structure": {"cell": {"a": 2.954, "c": 7.444}, "sites": [["W", "1a", 0, 0, 0], ["Ir", "1d", "1/3", "2/3", 0.5], ["B", "2g", 0, 0, 0.2965], ["B", "2h", "1/3", "2/3", 0.2052]], "relaxed_in": "r²SCAN", "starting_structure": "a calculated one, made by putting other elements into a structure from the Materials Project or the Crystallography Open Database and relaxing it with the learned potential PET-OMat"}, "values": {"sites": {"Ir": {"isomer_shift_mm_per_s": -0.6, "quadrupole_splitting_mm_per_s": -2.97, "Vzz_1e21_V_per_m2": -19.3, "asymmetry": 0, "Vzz_axis": "along c (towards a neighbouring B)"}}}, "ground_state": {"method": "r²SCAN", "program": "dft", "energy_above_hull_meV_per_atom": 59, "magnetic_order": "none"}, "notes_on_the_results": {"notes": ["The parameters are for atoms at rest. Velocities are for the γ ray of 73 keV. The splitting has the sign of eQVzz, for the ground level's tabulated quadrupole moment Q of +751 mb (Stone, IAEA, INDC(NDS)-0833, 2021).", "By Löwdin's projections in the DFT code, Ir's d orbitals hold 7.67 electrons, and dxy + dx²−y² − (dxz + dyz)/2 − dz² is +0.44, with z along the axis of Vzz. These counts move charge from anions to cations, so they compare only between sites with like neighbours, and to about 0.03 electron. A positive imbalance makes Vzz more positive, but uneven p orbitals, which aren't counted, often outweigh it.", "The isomer shift is against Ir metal, from the density at the nucleus by a straight line that is fitted to the measured shifts of 7 sites. So few sites make the known error itself unsure, and five of them are complex ions, which we calculated in salts of our own choice."]}, "run_times": {"this_property": ["r²SCAN single point with electric field gradients (6 atoms, 8,624 k-points): 53 s on 4 vCPUs (Intel Xeon).", "r²SCAN single point with electric field gradients on a coarser k-mesh as a check (6 atoms, 3,969 k-points): 16 s on 4 vCPUs (Intel Xeon).", "r²SCAN single point (6 atoms, 2,023 k-points): 10 s on 4 vCPUs (AMD EPYC).", "Together these used 5.3 vCPU-minutes."]}}